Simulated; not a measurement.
{"formula": "Pd3ZnIn3", "space_group": "R-3m", "property": "orbital make-up of the electronic states", "method": {"name": "r²SCAN, with Löwdin's projections of the states", "program": "our DFT code", "known_error": "In our tests on 61 crystals, our DFT code and VASP agreed within 0.05 eV on a centre and 1 point on a share nine times in ten, but another choice of orbitals often changes a share by 10 to 60% of itself, and typically moves a centre by 0.1 eV, or by 0.3 for an early metal's d and 0.7 for a metal's p."}, "notes": ["Our DFT code projects the states on free atoms' orbitals, made orthogonal by Löwdin's method, and our own script averages over energy, so counts and shares are approximate.", "A shell's centre is the mean energy of the middle 80% of its filled states, over all its element's atoms, and its marks are the means around their 10% and 90% points. Its count includes its share of the bonds, so a formally empty shell has one too.", "In our tests against measurement (in arXiv:1505.05245 and arXiv:2007.11150), r²SCAN put the d states of Zn and Cd 1.6 to 3.2 eV too high.", "Energies are from the Fermi level, and states are counted down to −12 eV, or −17 for Zn 3d, In 5s and In 5p. A shell may have gaps between its marks, so its centre is a mean and needn't be a level. Weight in a distant band can pull a mark far out, and the centre too.", "Densities of states are of both spins, and are converged to about 5%, except beside narrow peaks and in dips. Those at the Fermi level are averaged over about 0.1 eV, so beside a steep edge they take in its tail.", "The rest of the states lies in shells that aren't named, such as most elements' outer s, or in no orbital, as between the atoms. Most metals' empty p shells aren't projected on, so their neighbours' counts and shares take in part of that weight.", "These states are calculated without spin–orbit coupling, which would split In 5p."], "structure": {"cell": {"a": 8.958, "c": 5.578}, "sites": [["Pd", "9d", 0.5, 0, 0.5], ["Zn", "3a", 0, 0, 0], ["In", "9e", 0.5, 0, 0]], "relaxed_in": "r²SCAN", "starting_structure": "a calculated one from the Alexandria database"}, "values": {"filled_shells": {"Pd 4d": {"electrons_per_atom": 9.4, "centre_eV": -3.46, "lower_mark_eV": -5.0, "upper_mark_eV": -2.1}, "Zn 3d": {"electrons_per_atom": 10.0, "centre_eV": -7.51, "lower_mark_eV": -7.6, "upper_mark_eV": -7.1}, "In 5s": {"electrons_per_atom": 1.1, "centre_eV": -6.41, "lower_mark_eV": -8.8, "upper_mark_eV": -1.9}, "In 5p": {"electrons_per_atom": 2.2, "centre_eV": -3.56, "lower_mark_eV": -7.4, "upper_mark_eV": -0.5}}, "states_at_the_fermi_level_per_eV_per_atom": 0.39, "mean_states_per_eV_per_atom_in_ranges_from_the_fermi_level": {"−1.5 to 0 eV": 0.43, "−0.3 to 0 eV": 0.43, "0 to 0.3 eV": 0.34, "0 to 1.5 eV": 0.3}, "shares_at_the_fermi_level_percent": {"In 5p": 48, "Pd 4d": 27, "In 5s": 10, "the rest": 15}, "states_at_the_fermi_level_per_eV_per_atom_of_its_element": {"Pd 4d": 0.24, "Zn 3d": 0.007, "In 5s": 0.088, "In 5p": 0.43}}, "ground_state": {"method": "r²SCAN", "program": "our DFT code", "energy_above_hull_meV_per_atom": 105, "magnetic_order": "none"}, "notes_on_the_results": {"notes": ["Within 1.5 eV of the Fermi level the density of states, per eV and atom and averaged over about 0.1 eV, is highest (0.66) at −1.30 eV. It stays above half of that from −1.48 to −0.98 eV. Within 1.5 eV of the Fermi level it is lowest (0.21) at the upper end of that range."]}, "run_times": {"this_property": ["Our DFT code, r²SCAN single point with density of states (7 atoms, 8×8×8 k-mesh, 15×15×15 k-mesh for the density of states): 16 s on 16 vCPUs (AMD EPYC)."]}}